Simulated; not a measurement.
{"formula": "Ba(OH)Br", "space_group": "Pnma", "property": "infrared spectrum", "method": {"name": "r²SCAN, from the harmonic vibrations at Γ and the Born charges", "program": "dft", "known_error": "In our tests of r²SCAN on 200 measured infrared and Raman lines of 41 crystals, half of the frequencies were within 1.6% and nine in ten within 7%, soft ones worst, but no intensity was compared with a measurement."}, "notes": ["By symmetry, the optical modes are 8Ag + 4B1g + 8B2g + 4B3g, seen in Raman spectra alone; 7B1u + 3B2u + 7B3u, seen in infrared spectra alone; and 4Au, seen in neither.", "Only a few kinds of bond are examined in naming a mode's motion, so it may also stretch others.", "The lines are at their harmonic, transverse frequencies. Stability away from Γ wasn't calculated. Intensities are areas, averaged over directions and for a mole of the formula as it's written. A relative one has the largest as 100, and is null where symmetry forbids the line. Brackets give the direction of the field that is absorbed. Only the main shares of the kinetic energy are given.", "Harmonic stretches of bonds to H lie several per cent above the real ones.", "The remaining notes are on the crystal's structure and ground state.", "The gap in r²SCAN is typically 20 to 30% too narrow, by our tests."], "structure": {"cell": {"a": 7.606, "b": 4.391, "c": 10.523}, "sites": [["Ba", "4c", 0.1966, 0.25, 0.0919], ["O", "4c", 0.3612, 0.25, 0.4624], ["H", "4c", 0.2645, 0.25, 0.4032], ["Br", "4c", 0.4654, 0.25, 0.8227]], "relaxed_in": "r²SCAN", "starting_structure": "a calculated one from the Materials Project"}, "values": {"infrared_active_lines": 17, "strongest_line_cm-1": 444, "its_intensity_km_per_mol": 329, "total_intensity_km_per_mol": 1091, "highest_polar_longitudinal_frequency_cm-1": 3789, "lines": [{"frequency_cm-1": 35, "symmetry": "Au", "relative_intensity": null, "raman_active": false, "kinetic_energy": "Ba 90%"}, {"frequency_cm-1": 40, "symmetry": "B1u (∥ c)", "relative_intensity": 0, "raman_active": false, "kinetic_energy": "Ba 71%, Br 19%"}, {"frequency_cm-1": 44, "symmetry": "Ag", "relative_intensity": null, "raman_active": true, "kinetic_energy": "Ba 75%, Br 23%"}, {"frequency_cm-1": 52, "symmetry": "B1g", "relative_intensity": null, "raman_active": true, "kinetic_energy": "Br 73%, Ba 26%"}, {"frequency_cm-1": 60, "symmetry": "Au", "relative_intensity": null, "raman_active": false, "kinetic_energy": "Br 100%"}, {"frequency_cm-1": 62, "symmetry": "B3u (∥ a)", "relative_intensity": 0, "raman_active": false, "kinetic_energy": "Ba 85%"}, {"frequency_cm-1": 63, "symmetry": "B3g", "relative_intensity": null, "raman_active": true, "kinetic_energy": "Br 99%"}, {"frequency_cm-1": 68, "symmetry": "Ag", "relative_intensity": null, "raman_active": true, "kinetic_energy": "Br 94%"}, {"frequency_cm-1": 71, "symmetry": "B2g", "relative_intensity": null, "raman_active": true, "kinetic_energy": "Ba 62%, Br 33%"}, {"frequency_cm-1": 71, "symmetry": "B2u (∥ b)", "relative_intensity": 18, "raman_active": false, "kinetic_energy": "Br 65%, Ba 32%"}, {"frequency_cm-1": 74, "symmetry": "B3u (∥ a)", "relative_intensity": 1, "raman_active": false, "kinetic_energy": "Br 97%"}, {"frequency_cm-1": 78, "symmetry": "B3g", "relative_intensity": null, "raman_active": true, "kinetic_energy": "Ba 94%"}, {"frequency_cm-1": 83, "symmetry": "B1g", "relative_intensity": null, "raman_active": true, "kinetic_energy": "Ba 70%, Br 26%"}, {"frequency_cm-1": 85, "symmetry": "B1u (∥ c)", "relative_intensity": 12, "raman_active": false, "kinetic_energy": "Br 60%, Ba 39%"}, {"frequency_cm-1": 85, "symmetry": "B2g", "relative_intensity": null, "raman_active": true, "kinetic_energy": "Br 95%"}, {"frequency_cm-1": 90, "symmetry": "Ag", "relative_intensity": null, "raman_active": true, "kinetic_energy": "Br 78%, Ba 20%"}, {"frequency_cm-1": 90, "symmetry": "B3u (∥ a)", "relative_intensity": 12, "raman_active": false, "kinetic_energy": "Br 66%, Ba 33%"}, {"frequency_cm-1": 98, "symmetry": "B2g", "relative_intensity": null, "raman_active": true, "kinetic_energy": "Ba 55%, Br 44%"}, {"frequency_cm-1": 99, "symmetry": "B1u (∥ c)", "relative_intensity": 0, "raman_active": false, "kinetic_energy": "Br 83%, Ba 16%"}, {"frequency_cm-1": 117, "symmetry": "Ag", "relative_intensity": null, "raman_active": true, "kinetic_energy": "Ba 92%"}, {"frequency_cm-1": 125, "symmetry": "B2g", "relative_intensity": null, "raman_active": true, "kinetic_energy": "Ba 71%, Br 26%"}, {"frequency_cm-1": 227, "symmetry": "Ag", "relative_intensity": null, "raman_active": true, "kinetic_energy": "O 92%", "motion": "shifts OH groups"}, {"frequency_cm-1": 230, "symmetry": "B2g", "relative_intensity": null, "raman_active": true, "kinetic_energy": "O 90%", "motion": "shifts OH groups"}, {"frequency_cm-1": 237, "symmetry": "B1u (∥ c)", "relative_intensity": 21, "raman_active": false, "kinetic_energy": "O 85%", "motion": "shifts OH groups"}, {"frequency_cm-1": 249, "symmetry": "B3u (∥ a)", "relative_intensity": 16, "raman_active": false, "kinetic_energy": "O 82%", "motion": "shifts OH groups"}, {"frequency_cm-1": 254, "symmetry": "B2u (∥ b)", "relative_intensity": 52, "raman_active": false, "kinetic_energy": "O 85%", "motion": "shifts OH groups"}, {"frequency_cm-1": 254, "symmetry": "Au", "relative_intensity": null, "raman_active": false, "kinetic_energy": "O 86%", "motion": "shifts OH groups"}, {"frequency_cm-1": 266, "symmetry": "B1g", "relative_intensity": null, "raman_active": true, "kinetic_energy": "O 94%", "motion": "shifts OH groups"}, {"frequency_cm-1": 267, "symmetry": "B3g", "relative_intensity": null, "raman_active": true, "kinetic_energy": "O 94%", "motion": "shifts OH groups"}, {"frequency_cm-1": 268, "symmetry": "Ag", "relative_intensity": null, "raman_active": true, "kinetic_energy": "O 90%", "motion": "shifts OH groups"}, {"frequency_cm-1": 270, "symmetry": "B2g", "relative_intensity": null, "raman_active": true, "kinetic_energy": "O 90%", "motion": "shifts OH groups"}, {"frequency_cm-1": 289, "symmetry": "B1u (∥ c)", "relative_intensity": 15, "raman_active": false, "kinetic_energy": "O 87%", "motion": "shifts OH groups"}, {"frequency_cm-1": 304, "symmetry": "B3u (∥ a)", "relative_intensity": 20, "raman_active": false, "kinetic_energy": "O 84%", "motion": "shifts OH groups"}, {"frequency_cm-1": 444, "symmetry": "B2u (∥ b)", "relative_intensity": 100, "raman_active": false, "kinetic_energy": "H 93%", "motion": "turns OH groups"}, {"frequency_cm-1": 449, "symmetry": "Au", "relative_intensity": null, "raman_active": false, "kinetic_energy": "H 93%", "motion": "turns OH groups"}, {"frequency_cm-1": 457, "symmetry": "B1g", "relative_intensity": null, "raman_active": true, "kinetic_energy": "H 98%", "motion": "turns OH groups"}, {"frequency_cm-1": 461, "symmetry": "B3g", "relative_intensity": null, "raman_active": true, "kinetic_energy": "H 98%", "motion": "turns OH groups"}, {"frequency_cm-1": 534, "symmetry": "B3u (∥ a)", "relative_intensity": 23, "raman_active": false, "kinetic_energy": "H 92%", "motion": "turns OH groups"}, {"frequency_cm-1": 537, "symmetry": "B1u (∥ c)", "relative_intensity": 18, "raman_active": false, "kinetic_energy": "H 95%", "motion": "turns OH groups"}, {"frequency_cm-1": 539, "symmetry": "Ag", "relative_intensity": null, "raman_active": true, "kinetic_energy": "H 95%", "motion": "turns OH groups"}, {"frequency_cm-1": 566, "symmetry": "B2g", "relative_intensity": null, "raman_active": true, "kinetic_energy": "H 94%", "motion": "turns OH groups"}, {"frequency_cm-1": 3786, "symmetry": "Ag", "relative_intensity": null, "raman_active": true, "kinetic_energy": "H 94%", "motion": "stretches O–H"}, {"frequency_cm-1": 3787, "symmetry": "B2g", "relative_intensity": null, "raman_active": true, "kinetic_energy": "H 94%", "motion": "stretches O–H"}, {"frequency_cm-1": 3787, "symmetry": "B3u (∥ a)", "relative_intensity": 15, "raman_active": false, "kinetic_energy": "H 94%", "motion": "stretches O–H"}, {"frequency_cm-1": 3788, "symmetry": "B1u (∥ c)", "relative_intensity": 6, "raman_active": false, "kinetic_energy": "H 94%", "motion": "stretches O–H"}]}, "ground_state": {"method": "r²SCAN", "program": "dft", "energy_above_hull_meV_per_atom": 0, "magnetic_order": "none"}, "notes_on_the_results": {"notes": ["The Born charges, as means over directions and each element's atoms, are 2.60 for Ba, −1.67 for O, 0.33 for H and −1.26 for Br. A line's dipole needn't follow from the mean Born charges, since their principal values run from −2.00 to −1.19 for O."]}, "run_times": {"this_property": ["r²SCAN DFPT Γ-point phonons, permittivity and Born charges with their ground state (16 atoms, 36 k-points, further k-points of its own for the field's response): 35 s on 16 vCPUs (AMD EPYC)."]}}